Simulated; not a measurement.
{"formula": "Y3CuSnSe7", "space_group": "P6_3", "property": "spin–orbit splittings at the band edges", "method": {"name": "r²SCAN with spin–orbit coupling", "program": "dft", "known_error": "In our tests on 11 semiconductors with no atom heavier than tellurium, r²SCAN's split-off energies were typically 5% under the measured ones (in Carrier and Wei, arXiv:cond-mat/0403409), while its gaps are usually too narrow, and its spin splittings have had only one test against measurement (Sakano et al., arXiv:1205.3005)."}, "notes": ["The bands, and so the gap, were made self-consistent with spin–orbit coupling, with no atom moved.", "Coordinates of k are in the reciprocal axes of the conventional cell.", "The remaining notes are on the crystal's structure and ground state.", "r²SCAN puts Cu's and Ag's filled d levels too high, so such a compound's gap is typically 0.6 to 1.1 eV too narrow, and can close."], "structure": {"cell": {"a": 10.2, "c": 6.519}, "sites": [["Y", "6c", 0.1545, 0.3584, 0], ["Cu", "2a", 0, 0, 0.3942], ["Sn", "2b", "1/3", "2/3", 0.5707], ["Se", "2b", "1/3", "2/3", 0.1831], ["Se", "6c", 0.0802, 0.5585, 0.7513], ["Se", "6c", 0.1183, 0.2631, 0.4216]], "relaxed_in": "r²SCAN", "starting_structure": "a calculated one from the Materials Project"}, "values": {"r²SCAN_gap_without_the_coupling_eV": 1.37, "r²SCAN_gap_with_the_coupling_eV": 1.31, "valence_top_at": "near k = (0, 0, 0.29)", "conduction_bottom_at": "near k = (0, 0, 0.35)", "valence_spin_splitting_meV": 110, "conduction_spin_splitting_meV": 2}, "ground_state": {"method": "r²SCAN", "program": "dft", "energy_above_hull_meV_per_atom": 31, "magnetic_order": "none"}, "notes_on_the_results": {"notes": ["Without the coupling, neither edge is a threefold level that lies clear of the other bands, so no split-off energy is given.", "Spins at the valence edge: the band's two branches lie 111 meV apart, with their spins along [0 0 1]. The edge is a valley away from the k-points at which time reversal makes them meet, so it has no linear coefficient. Of such points the band comes nearest to the edge at A, 74 meV lower, near which its branches part by 2αk, with α of 0.84 eV Å along [0 0 1] and next to nothing across it.", "Spins at the conduction edge: the band's two branches lie 1.9 meV apart. The edge lies 0.141 Å⁻¹ from A, where time reversal makes them meet, and 283 meV lower than the band there. That is more than the splitting, so the edge has been moved by something else, and no linear coefficient describes it."]}, "run_times": {"this_property": ["r²SCAN+SOC single point with band energies (24 atoms, 36 k-points, with a search for the band edges over many further k-points): 1.9 min on 16 vCPUs (AMD EPYC)."]}}